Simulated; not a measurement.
{"formula": "Pd3RhTe2", "space_group": "Ibam", "property": "electric field gradients and quadrupole couplings", "method": {"name": "r²SCAN", "program": "our DFT code", "known_error": "In our tests on 74 crystals, 83 quadrupole couplings of various elements lay typically 10% from the measured ones, and within 25% four times in five, though small ones can be far off."}, "notes": ["The gradients are for atoms at rest. Vzz is the tensor's principal value of largest size. A coupling is the size of eQVzz/h, for the isotope's tabulated quadrupole moment Q (Stone, IAEA, INDC(NDS)-0833, 2021). A site's number counts its element's sites in the structure's order.", "Spin–orbit coupling is left out, which can move the gradients at and beside Te. In our tests it moved some heavy elements' by next to nothing, and Bi's in Bi₂Se₃ by over half."], "caution": "Some of these results are doubtful; see the notes after them.", "structure": {"cell": {"a": 5.89, "b": 12.96, "c": 5.77}, "sites": [["Pd", "4a", 0, 0, 0.25], ["Pd", "8j", 0.2495, 0.1551, 0], ["Rh", "4b", 0.5, 0, 0.25], ["Te", "8j", 0.2351, 0.3634, 0]], "relaxed_in": "r²SCAN", "starting_structure": "a calculated one from the Alexandria database"}, "values": {"sites": {"Pd1": {"Vzz_1e21_V_per_m2": 3.91, "asymmetry": 0.37, "Vzz_axis": "along b", "isotope": "105Pd", "quadrupole_coupling_size_MHz": 62.4, "highest_NQR_line_MHz": 18.3}, "Pd2": {"Vzz_1e21_V_per_m2": -2.99, "asymmetry": 0.32, "Vzz_axis": "towards a neighbouring Te", "isotope": "105Pd", "quadrupole_coupling_size_MHz": 47.7, "highest_NQR_line_MHz": 14.0}, "Rh": {"Vzz_1e21_V_per_m2": -4.27, "asymmetry": 0.38}, "Te": {"Vzz_1e21_V_per_m2": -9.12, "asymmetry": 0.37}}}, "ground_state": {"method": "r²SCAN", "program": "our DFT code", "energy_above_hull_meV_per_atom": 87, "magnetic_order": "none"}, "notes_on_the_results": {"notes": ["At Pd2, a coarser mesh of k-points changes the gradient by 5%.", "By Löwdin's projections, Pd1's d orbitals hold 9.41 electrons, and dxy + dx²−y² − (dxz + dyz)/2 − dz² is +0.06, with z along the axis of Vzz; Pd2's d orbitals hold 9.43 electrons, and dxy + dx²−y² − (dxz + dyz)/2 − dz² is 0.00, with z along the axis of Vzz. These counts move charge from anions to cations, so they compare only between sites with like neighbours, and to about 0.03 electron. A positive imbalance makes Vzz more positive, but uneven p orbitals, which aren't counted, often outweigh it.", "The gradient at Pd1 and Pd2 is what is left of large parts that cancel. In our repeats of gradients over 0.3 × 10²¹ V/m² that passed our other checks, our DFT code's and VASP's sizes differed by over a quarter at 3 of 36 sites of Pd and 12 of 55 of Pt.", "At Rh and Te, a coarser mesh of k-points may change the gradient by up to a quarter, or by 0.04 × 10²¹ V/m² where it is small."]}, "run_times": {"this_property": ["Our DFT code, r²SCAN single point with electric field gradients, 2 runs (12 atoms): 11 s (432 k-points) and 24 s (864 k-points) on 16 vCPUs (Intel Xeon).", "Our DFT code, r²SCAN single point (12 atoms, 432 k-points): 22 s on 16 vCPUs (Intel Xeon).", "Together these used 15 vCPU-minutes."]}}